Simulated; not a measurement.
{"series": "Ions by the loss of F from GeMeₙF2, in the gas", "what_changes": "the number of Me ligands, n", "about": "These values are gathered from the members' own records, and the series may have further members that aren't given here. A pair of members is compared in the methods that have both. The methods disagree on it if two put it in opposite orders, each by more than any stated margin, and it's otherwise too close to tell if one is within that margin. Signs are counted likewise. A percentage is null where the mean size is within the margin. Agreement between methods doesn't show that they're right.", "quantities": [{"quantity": "the threshold at 0 K of dissociative attachment, with the electron on what is lost, in eV", "methods_and_checks": ["A threshold is the least energy that an electron has to bring for the parts at rest, with no barrier or resonance calculated, and a negative one means that the step gives out energy. Single points in PySCF, in a triple-zeta basis with diffuse functions (quadruple zeta for CCSD(T)), on ωB97X-D3(BJ) structures, with a shared spin–orbit shift and, unless the value is vertical, zero-point energy. A member may never have been made. Each ion has the lowest form that any start reached. Other isomers weren't searched for, and may lie lower. Thresholds of attachment aren't checked against measurements."], "members": [{"member": "e⁻ + GeF2 → GeF + F⁻", "ωB97M-V": 2.3, "PBE0-D3(BJ)": 2.28, "r²SCAN-D4": 2.36, "B2GP-PLYP-D3(BJ)": 2.27, "CCSD(T)": 2.32}, {"member": "e⁻ + GeMeF2 → GeMeF + F⁻", "ωB97M-V": 0.46, "PBE0-D3(BJ)": 0.63, "r²SCAN-D4": 0.78, "B2GP-PLYP-D3(BJ)": 0.52, "CCSD(T)": 0.52}, {"member": "e⁻ + GeMe2F2 → GeMe2F + F⁻", "ωB97M-V": 2.37, "PBE0-D3(BJ)": 2.34, "r²SCAN-D4": 2.36, "B2GP-PLYP-D3(BJ)": 2.37, "CCSD(T)": 2.47}], "agreement": {"margin": 0.05, "all methods": {"on_each_member's_sign": {"agree": 3, "disagree": 0}, "on_each_pair's_order": {"agree": 2, "disagree": 0, "too_close_to_tell": 1}}, "PBE0-D3(BJ) against ωB97M-V": {"on_each_member's_sign": {"agree": 3, "disagree": 0}, "on_each_pair's_order": {"agree": 3, "disagree": 0}, "mean_difference": 0.04, "mean_absolute_difference_as_percent_of_the_mean_size": 4.3, "mean_absolute_difference_in_changes_between_members_as_percent_of_their_mean_size": 10.5}, "r²SCAN-D4 against ωB97M-V": {"on_each_member's_sign": {"agree": 3, "disagree": 0}, "on_each_pair's_order": {"agree": 2, "disagree": 0, "too_close_to_tell": 1}, "mean_difference": 0.123, "mean_absolute_difference_as_percent_of_the_mean_size": 7.6, "mean_absolute_difference_in_changes_between_members_as_percent_of_their_mean_size": 17.3}, "B2GP-PLYP-D3(BJ) against ωB97M-V": {"on_each_member's_sign": {"agree": 3, "disagree": 0}, "on_each_pair's_order": {"agree": 3, "disagree": 0}, "mean_difference": 0.01, "mean_absolute_difference_as_percent_of_the_mean_size": 1.8, "mean_absolute_difference_in_changes_between_members_as_percent_of_their_mean_size": 4.7}, "CCSD(T) against ωB97M-V": {"on_each_member's_sign": {"agree": 3, "disagree": 0}, "on_each_pair's_order": {"agree": 3, "disagree": 0}, "mean_difference": 0.06, "mean_absolute_difference_as_percent_of_the_mean_size": 3.5, "mean_absolute_difference_in_changes_between_members_as_percent_of_their_mean_size": 4.2}}}, {"quantity": "the threshold at 0 K of dissociative ionisation, in eV", "methods_and_checks": ["A threshold is the least energy that an electron has to bring for the parts at rest, with no barrier or resonance calculated, and a negative one means that the step gives out energy. Single points in PySCF, in a triple-zeta basis with diffuse functions (quadruple zeta for CCSD(T)), on ωB97X-D3(BJ) structures, with a shared spin–orbit shift and, unless the value is vertical, zero-point energy. A member may never have been made. Each ion has the lowest form that any start reached. Other isomers weren't searched for, and may lie lower. The check that follows covers only the members that are marked as within it. On 16 measured thresholds of dissociative ionisation (of halomethanes, three hydrides and three carbonyls), ωB97M-V is off by a mean of 0.25 eV (2.1%), which passes the limit of 3% that was set beforehand, as do its trends."], "members": [{"member": "e⁻ + GeF2 → GeF⁺ + F + 2 e⁻", "ωB97M-V": 13.06, "PBE0-D3(BJ)": 13.07, "r²SCAN-D4": 13.28, "B2GP-PLYP-D3(BJ)": 13.1, "CCSD(T)": 13.16}, {"member": "e⁻ + GeMeF2 → GeMeF⁺ + F + 2 e⁻", "ωB97M-V": 12.82, "PBE0-D3(BJ)": 12.78, "r²SCAN-D4": 12.94, "B2GP-PLYP-D3(BJ)": 12.86, "CCSD(T)": 12.97}, {"member": "e⁻ + GeMe2F2 → GeMe2F⁺ + F + 2 e⁻", "ωB97M-V": 12.69, "PBE0-D3(BJ)": 12.58, "r²SCAN-D4": 12.75, "B2GP-PLYP-D3(BJ)": 12.72, "CCSD(T)": 12.86}], "agreement": {"margin": 0.05, "all methods": {"on_each_member's_sign": {"agree": 3, "disagree": 0}, "on_each_pair's_order": {"agree": 3, "disagree": 0}}, "PBE0-D3(BJ) against ωB97M-V": {"on_each_member's_sign": {"agree": 3, "disagree": 0}, "on_each_pair's_order": {"agree": 3, "disagree": 0}, "mean_difference": -0.0467, "mean_absolute_difference_as_percent_of_the_mean_size": 0.4, "mean_absolute_difference_in_changes_between_members_as_percent_of_their_mean_size": 32.4}, "r²SCAN-D4 against ωB97M-V": {"on_each_member's_sign": {"agree": 3, "disagree": 0}, "on_each_pair's_order": {"agree": 3, "disagree": 0}, "mean_difference": 0.133, "mean_absolute_difference_as_percent_of_the_mean_size": 1.0, "mean_absolute_difference_in_changes_between_members_as_percent_of_their_mean_size": 43.2}, "B2GP-PLYP-D3(BJ) against ωB97M-V": {"on_each_member's_sign": {"agree": 3, "disagree": 0}, "on_each_pair's_order": {"agree": 3, "disagree": 0}, "mean_difference": 0.0367, "mean_absolute_difference_as_percent_of_the_mean_size": 0.3, "mean_absolute_difference_in_changes_between_members_as_percent_of_their_mean_size": 2.7}, "CCSD(T) against ωB97M-V": {"on_each_member's_sign": {"agree": 3, "disagree": 0}, "on_each_pair's_order": {"agree": 3, "disagree": 0}, "mean_difference": 0.14, "mean_absolute_difference_as_percent_of_the_mean_size": 1.1, "mean_absolute_difference_in_changes_between_members_as_percent_of_their_mean_size": 18.9}}}, {"quantity": "the threshold at 0 K of dissociative attachment, with the electron on what remains, in eV", "methods_and_checks": ["A threshold is the least energy that an electron has to bring for the parts at rest, with no barrier or resonance calculated, and a negative one means that the step gives out energy. Single points in PySCF, in a triple-zeta basis with diffuse functions (quadruple zeta for CCSD(T)), on ωB97X-D3(BJ) structures, with a shared spin–orbit shift and, unless the value is vertical, zero-point energy. A member may never have been made. Each ion has the lowest form that any start reached. Other isomers weren't searched for, and may lie lower. Thresholds of attachment aren't checked against measurements."], "members": [{"member": "e⁻ + GeF2 → GeF⁻ + F", "ωB97M-V": 4.73, "PBE0-D3(BJ)": 4.46, "r²SCAN-D4": 4.53, "B2GP-PLYP-D3(BJ)": 4.7, "CCSD(T)": 4.7}, {"member": "e⁻ + GeMeF2 → GeMeF⁻ + F", "ωB97M-V": 3.21, "PBE0-D3(BJ)": 3.16, "r²SCAN-D4": 3.29, "B2GP-PLYP-D3(BJ)": 3.27, "CCSD(T)": 3.24}, {"member": "e⁻ + GeMe2F2 → GeMe2F⁻ + F", "ωB97M-V": 3.93, "PBE0-D3(BJ)": 3.92, "r²SCAN-D4": 4.01, "B2GP-PLYP-D3(BJ)": 4.03, "CCSD(T)": 4.03}], "agreement": {"margin": 0.05, "all methods": {"on_each_member's_sign": {"agree": 3, "disagree": 0}, "on_each_pair's_order": {"agree": 3, "disagree": 0}}, "PBE0-D3(BJ) against ωB97M-V": {"on_each_member's_sign": {"agree": 3, "disagree": 0}, "on_each_pair's_order": {"agree": 3, "disagree": 0}, "mean_difference": -0.11, "mean_absolute_difference_as_percent_of_the_mean_size": 2.8, "mean_absolute_difference_in_changes_between_members_as_percent_of_their_mean_size": 17.1}, "r²SCAN-D4 against ωB97M-V": {"on_each_member's_sign": {"agree": 3, "disagree": 0}, "on_each_pair's_order": {"agree": 3, "disagree": 0}, "mean_difference": -0.0133, "mean_absolute_difference_as_percent_of_the_mean_size": 3.0, "mean_absolute_difference_in_changes_between_members_as_percent_of_their_mean_size": 18.4}, "B2GP-PLYP-D3(BJ) against ωB97M-V": {"on_each_member's_sign": {"agree": 3, "disagree": 0}, "on_each_pair's_order": {"agree": 3, "disagree": 0}, "mean_difference": 0.0433, "mean_absolute_difference_as_percent_of_the_mean_size": 1.6, "mean_absolute_difference_in_changes_between_members_as_percent_of_their_mean_size": 8.6}, "CCSD(T) against ωB97M-V": {"on_each_member's_sign": {"agree": 3, "disagree": 0}, "on_each_pair's_order": {"agree": 3, "disagree": 0}, "mean_difference": 0.0333, "mean_absolute_difference_as_percent_of_the_mean_size": 1.3, "mean_absolute_difference_in_changes_between_members_as_percent_of_their_mean_size": 8.6}}}]}